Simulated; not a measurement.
{"formula": "SiP2O7", "space_group": "P6_3/m", "property": "point defect", "of": {"defect": "F on O's site", "site": ["O", "12i", 0.0637, 0.3298, 0.086]}, "method": {"name": "r²SCAN supercell at one k-point, searched from several starting structures in PBEsol, corrected for its size, and set against HSE06's band edges", "program": "VASP 6.6.1, with our DFT code for the band edges and the permittivity, and pydefect 0.10.1 for the correction"}, "notes": ["The remaining notes are on the crystal's structure and ground state.", "A real form can lie above another if it is made at high pressure or temperature. DFT can also misrank two forms, as r²SCAN puts rutile above anatase, and hcp Co above bcc.", "The gap in r²SCAN is typically 20 to 30% too narrow, by our tests."], "caution": "Some of these results are doubtful; see the notes after them.", "structure": {"cell": {"a": 4.718, "c": 12.032}, "sites": [["Si", "2b", 0, 0, 0], ["P", "4f", "1/3", "2/3", 0.12], ["O", "2c", "1/3", "2/3", 0.25], ["O", "12i", 0.0637, 0.3298, 0.086]], "relaxed_in": "r²SCAN", "starting_structure": "a measured one from the Crystallography Open Database"}, "values": {"host_band_gap_eV": 8.19, "stable_charges": [1, -1], "transition_levels": [{"charges": "+1/-1", "above_valence_band_eV": 4.43, "below_conduction_band_eV": 3.76}], "formation_energy_with_fermi_level_at_valence_band_top_eV": {"+1": -2.59, "0": 2.16, "-1": 6.26}, "formation_energy_with_fermi_level_in_mid_gap_eV": 1.5, "growth_for_these_energies": {"favours_the_defect": "most", "chemical_potentials_from_elements_at_0_K_eV": {"F": -3.38, "O": -3.09}, "in_equilibrium_with": ["elemental P", "solid SiF₄ from the Materials Project", "solid POF₃ from Alexandria"]}, "capture_of_a_carrier": {"charge_before": -1, "captures": "hole", "zero_phonon_line_eV": 4.1, "relaxation_energy_eV": 1.69, "mean_phonon_energy_meV": 84, "huang_rhys_factor": 20.2, "classical_barrier_to_nonradiative_capture_eV": 0.86, "emission_peak_if_radiative_eV": 2.41, "emission_width_at_300_K_eV": 0.92}}, "ground_state": {"method": "r²SCAN", "program": "our DFT code", "energy_above_hull_meV_per_atom": 6, "magnetic_order": "none"}, "notes_on_the_results": {"notes": ["Charges from +1 to −1 were calculated, in a supercell of 80 atoms whose images lie 9.4 Å apart. There, at one mean-value k-point, away from Γ, VASP relaxed 13 defect structures with PBEsol, and then, with r²SCAN, the best at each charge that the defect held. A relaxation stops, often at its first step in the second functional, once it is predicted to gain under 4 meV more in the first or 8 meV in the second, and that gain is counted. One that runs out of steps may have up to 50 meV left. The size correction (after Kumagai and Oba) uses a static permittivity of 5.6 to 6.1 by axis. Of two sites it is on the one that is lowest at a charge of +1, by 1.00 eV in PBEsol. Its other charges were started only there, and on another site its levels may differ.", "Aligned by the mean electrostatic potential, HSE06's valence-band top lies 0.90 eV below r²SCAN's, and its conduction-band bottom 0.32 eV above r²SCAN's, whose gap is 6.96 eV with the supercell's settings. Unless it is said below, a deep level stays put while those edges move, so its depth changes by that edge's shift.", "The level (+1/−1) takes more than one electron at once (negative U), and there the charge 0 lies 0.33 eV higher.", "At a charge of +1, it has 1 P at 1.56 Å, where O had 1 P at 1.51 Å and 1 Si at 1.77 Å (of which 1 Si is now 2.26 Å away). At a charge of −1, it has 1 Si at 1.62 Å, where O had 1 P at 1.51 Å and 1 Si at 1.77 Å (of which 1 P is now 2.98 Å away), and lies 0.3 Å off the site, and one P atom has moved 1.3 Å away from the defect's site.", "At a charge of −1 the defect can capture a hole from the valence-band top, which frees 4.10 eV. The atoms then move, by 2.5 amu^½ Å in mass-weighted distance, and give 1.69 eV to phonons, so the emission peaks at 2.41 eV. Of that relaxation, 0.40 eV is the correction for the cell's size, mostly for the ions' polarisation beyond it. The motion and its forces are only those within the cell. By the forces that set off that motion, the phonons' mean energy is 84 meV, and so the Huang–Rhys factor is 20. That makes the band 0.89 eV wide at half its height in the cold, and 0.92 eV at 300 K. The two states' parabolas cross 0.86 eV up, which is the classical barrier to capture without light. Any error in HSE06's gap passes into these energies. This capture is at the level (0/−1), 4.10 eV above the valence-band top and 4.09 eV below the conduction-band bottom. That isn't among the levels above, since the state at a charge of 0 misses being stable by 0.33 eV where it comes nearest. In that state, with one unpaired electron and 47% of the atoms' spin on one P, it has 1 Si at 1.64 Å, where O had 1 P at 1.51 Å and 1 Si at 1.77 Å (of which 1 P is now 2.66 Å away), and one P atom has moved 1.0 Å away from the defect's site. Stiff modes rule the phonons' mean energy, so the Huang–Rhys factor is a lower bound. The hole is taken from its band's edge, though by this method it first traps itself in this crystal, by 0.84 eV, which would lower the zero-phonon line by as much. In our tests in GaN, this method's emission peaks were 0.15 to 0.9 eV too low.", "F₂ and O₂ are taken as no richer than at 1000 K and 1 bar, and all else is at 0 K. With the Fermi level less than 2.59 eV above the valence-band top, or less than 1.92 eV below the conduction-band bottom, its energy is below zero, so it would form until it had pushed the Fermi level back.", "Only the nearest neighbours are listed, so longer bonds may be left out. HSE06 often makes so wide a gap too narrow, by a few tenths of an eV or, in the widest, by over 2 eV, so levels may lie further from one edge or both than is given, and one just inside the true gap may be missed. The edges' error also passes into the formation energies of charged states, and of those with a shallow or localised carrier.", "The remaining notes are on the crystal's structure and ground state.", "The crystal's relaxation began in space group P6_3 with 20 atoms in the primitive cell, and ended within 0.03 Å of the higher symmetry of space group P6_3/m.", "The crystal lies 6 meV per atom above another structure of this formula, a measured one (COD 8103663) in space group P2_1/c."], "on_the_method": {"known_error": "Twenty donors' levels were 0.15 eV from measured ones on average, but the seven deeper than 0.1 eV were 0.4 off and the worst 1.4; formation energies were 0.5 eV off for Schottky and Frenkel pairs, nearly all in halides, and a like calculation of neutral oxygen vacancies was 0.8 eV off."}}, "run_times": {"this_property": ["Our DFT code, r²SCAN single point (20 atoms, 50 k-points): 8 s on 4 vCPUs (AMD EPYC).", "Our DFT code, HSE06 single point with band energies (20 atoms, 32 k-points, bands at 1 k-point): 27 s on 16 vCPUs (AMD EPYC).", "Our DFT code, r²SCAN single point with band energies (20 atoms, 108 k-points, bands at 4 k-points): 10 s on 4 vCPUs (AMD EPYC).", "Our DFT code, r²SCAN DFPT Γ-point phonons, permittivity and Born charges with their ground state (20 atoms, 50 k-points, further k-points of its own for the field's response): 24 s on 16 vCPUs (AMD EPYC).", "pydefect, finite-size charge corrections, 13 runs: 2 to 3 s each on 4 vCPUs (AMD EPYC), summing to 32 s.", "Its runs, timed or not, include those on the perfect crystal, and any on an element, but not those behind its hull of competing phases."]}}